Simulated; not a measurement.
{"formula": "Pd4Ge", "space_group": "Cmmm", "property": "electric field gradients and quadrupole couplings", "method": {"name": "r²SCAN", "program": "our DFT code", "known_error": "In our tests on 74 crystals, 83 quadrupole couplings of various elements lay typically 10% from the measured ones, and within 25% four times in five, though small ones can be far off."}, "notes": ["The gradients are for atoms at rest. Vzz is the tensor's principal value of largest size. A coupling is the size of eQVzz/h, for the isotope's tabulated quadrupole moment Q (Stone, IAEA, INDC(NDS)-0833, 2021). A site's number counts its element's sites in the structure's order."], "caution": "Some of these results are doubtful; see the notes after them.", "values": {"sites": {"Pd1": {"Vzz_1e21_V_per_m2": -1.64, "asymmetry": 0.36, "isotope": "105Pd", "quadrupole_coupling_size_MHz": 26.2, "highest_NQR_line_MHz": 7.67}, "Pd2": {"Vzz_1e21_V_per_m2": -2.6, "asymmetry": 0.1, "isotope": "105Pd", "quadrupole_coupling_size_MHz": 41.6, "highest_NQR_line_MHz": 12.4}, "Ge": {"Vzz_1e21_V_per_m2": 1.48, "asymmetry": 0.23, "Vzz_axis": "along a", "isotope": "73Ge", "quadrupole_coupling_size_MHz": 7.01, "highest_NQR_line_MHz": 1.16}}}, "structure": {"cell": {"a": 4.026, "b": 9.991, "c": 3.928}, "sites": [["Pd", "4i", 0, 0.3527, 0], ["Pd", "4j", 0, 0.1496, 0.5], ["Ge", "2a", 0, 0, 0]], "relaxed_in": "r²SCAN", "starting_structure": "a calculated one from the Alexandria database"}, "ground_state": {"method": "r²SCAN", "program": "our DFT code", "energy_above_hull_meV_per_atom": 29, "magnetic_order": "none"}, "notes_on_the_results": {"notes": ["By Löwdin's projections, Ge's p orbital along the axis of Vzz holds 0.88 electrons, and the two across it 0.91 each on average. These counts move charge from anions to cations, so they compare only between sites with like neighbours, and to about 0.03 electron. In our tests an imbalance of under 0.2 electron followed the gradient poorly.", "The gradient at Pd1 and Pd2 is what is left of large parts that cancel. In our repeats of gradients over 0.3 × 10²¹ V/m² that passed our other checks, our DFT code's and VASP's sizes differed by over a quarter at 3 of 36 sites of Pd and 12 of 55 of Pt.", "At Pd1 and Pd2, a coarser mesh of k-points may change the gradient by up to a quarter, or by 0.04 × 10²¹ V/m² where it is small."]}, "run_times": {"this_property": ["Our DFT code, r²SCAN single point with electric field gradients (5 atoms, 5,040 k-points): 13 s on 16 vCPUs (AMD EPYC).", "Our DFT code, r²SCAN single point with electric field gradients (5 atoms, 2,304 k-points): 29 s on 4 vCPUs (AMD EPYC).", "Our DFT code, r²SCAN single point (5 atoms, 1,120 k-points): 19 s on 4 vCPUs (AMD EPYC).", "Together these used 6.7 vCPU-minutes."]}}